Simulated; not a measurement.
{"formula": "MgF2", "space_group": "P4_2/mnm", "property": "point defect", "of": {"defect": "interstitial Li"}, "method": {"name": "r²SCAN supercell at one k-point, searched from several starting structures in PBEsol, corrected for its size, and set against HSE06's band edges", "program": "VASP 6.6.1, with our DFT code for the band edges and the permittivity, and pydefect 0.10.1 for the correction", "known_error": "This sort of defect wasn't checked systematically, but donors' levels deeper than 0.1 eV were 0.4 eV from measured ones on average, and anion vacancies' 0.6 eV; formation energies were 0.5 eV off for Schottky and Frenkel pairs, nearly all in halides, and a like calculation of neutral oxygen vacancies was 0.8 eV off."}, "notes": ["Charges from +1 to −1 were calculated, in a supercell of 78 atoms whose images lie 9.7 Å apart. There, at one mean-value k-point, away from Γ, VASP relaxed eight defect structures with PBEsol, and then, with r²SCAN, the best at each charge that the defect held. A relaxation stops, often at its first step in the second functional, once it is predicted to gain under 4 meV more in the first or 8 meV in the second, and that gain is counted. One that runs out of steps may have up to 50 meV left. The size correction (after Kumagai and Oba) uses a static permittivity of 4.6 to 5.4 by axis.", "Only its likeliest places were calculated, so a lower one may have been missed. Only the nearest neighbours are listed, so longer bonds may be left out. HSE06 often makes so wide a gap too narrow, by a few tenths of an eV or, in the widest, by over 2 eV, so levels may lie further from one edge or both than is given, and one just inside the true gap may be missed. The edges' error also passes into the formation energies of charged states, and of those with a shallow or localised carrier.", "The remaining notes are on the crystal's structure and ground state.", "The gap of a halide in r²SCAN is typically 25 to 35% too narrow, by our tests."], "caution": "Some of these results are doubtful; see the notes after them.", "structure": {"cell": {"a": 4.622, "c": 3.046}, "sites": [["Mg", "2a", 0, 0, 0], ["F", "4f", 0.303, 0.303, 0]], "relaxed_in": "r²SCAN", "starting_structure": "a calculated one from the Materials Project"}, "values": {"host_band_gap_eV": 9.47, "stable_charges": [1, 0], "further_charges_may_be_stable": true, "transition_levels": [{"charges": "+1/0", "above_valence_band_eV": null, "below_conduction_band_eV": null}], "formation_energy_with_fermi_level_at_valence_band_top_eV": {"+1": -6.08, "0": null}, "formation_energy_with_fermi_level_in_mid_gap_eV": -1.35, "growth_for_these_energies": {"favours_the_defect": "most", "chemical_potentials_from_elements_at_0_K_eV": {"Li": -0.59}, "in_equilibrium_with": ["elemental Mg", "solid LiF from the Materials Project"]}}, "ground_state": {"method": "r²SCAN", "program": "our DFT code", "energy_above_hull_meV_per_atom": 0, "magnetic_order": "none"}, "notes_on_the_results": {"notes": ["Aligned by the mean electrostatic potential, HSE06's valence-band top lies 1.12 eV below r²SCAN's, and its conduction-band bottom 0.31 eV above r²SCAN's, whose gap is 8.04 eV with the supercell's settings. Unless it is said below, a deep level stays put while those edges move, so its depth changes by that edge's shift.", "The level (+1/0) isn't settled: at a charge of 0, no state was found that holds its electron, but with a calculated band mass of 0.53 free-electron masses that would be bound too tightly for a hydrogen-like model. It isn't known whether the defect can turn negative.", "At a charge of +1, it has 6 F at 1.79 to 2.10 Å.", "From its element at 0 K, whatever else that would form, it costs 0.59 eV less.", "These further numbers aren't settled. With a calculated band mass of 0.53 free-electron masses, a hydrogen-like model would bind the electron at a charge of 0 by roughly 0.28 eV, though it doesn't hold for so tight an orbit.", "These numbers aren't settled, and are only for information. With the Fermi level at the valence-band top, the formation energy came out at 3.14 eV or less at a charge of 0. A bound isn't a run's energy, but that of the next charge with a weakly bound carrier added.", "F₂ is taken as no richer than at 1000 K and 1 bar, and all else is at 0 K. With the Fermi level less than 6.08 eV above the valence-band top its energy is below zero, so it would form until it had pushed the Fermi level back.", "The remaining notes are on the crystal's structure and ground state.", "The crystal's relaxation began in space group Pnnm with 6 atoms in the primitive cell, and ended within 0.03 Å of the higher symmetry of space group P4_2/mnm."]}, "run_times": {"this_property": ["Our DFT code, r²SCAN single point (6 atoms, 128 k-points): 4 s on 4 vCPUs (AMD EPYC).", "Our DFT code, HSE06 single point with band energies (6 atoms, 108 k-points, bands at 2 k-points): 10 s on 16 vCPUs (AMD EPYC).", "Our DFT code, r²SCAN single point with band energies (6 atoms, 490 k-points, bands at 4 k-points): 8 s on 4 vCPUs (AMD EPYC).", "Our DFT code, r²SCAN DFPT Γ-point phonons, permittivity and Born charges with their ground state (6 atoms, 128 k-points, further k-points of its own for the field's response): 13 s on 4 vCPUs (AMD EPYC).", "pydefect, finite-size charge corrections, 8 runs: 2 to 3 s each on 4 vCPUs (AMD EPYC), summing to 23 s.", "Its runs, timed or not, include those on the perfect crystal, and any on an element, but not those behind its hull of competing phases."]}}